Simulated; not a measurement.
{"formula": "KCdF3", "space_group": "Pnma", "property": "refractive index and optical absorption", "method": {"name": "r²SCAN by independent particles, moved to HSE06's gap, without excitons, local fields, phonons or spin–orbit coupling", "program": "dft", "known_error": "In our tests on 54 crystals with direct gaps over 1.2 eV, it missed the refractive index measured below the gap by 3% on average, while Abbe numbers were about a quarter too high, and absorption near the edge was often only half the measured."}, "notes": ["The onsets rest on HSE06's gap, which is too narrow in such halides, and leave out excitons, which lower a real edge and so take back part of that error. In our tests on five, that gap lay from 1.5 eV under the measured edge of absorption to 0.3 above it.", "The remaining notes are on the crystal's structure and ground state.", "The gap of a halide in r²SCAN is typically 25 to 35% too narrow, by our tests."], "values": {"refractive_index_at_long_wavelengths": 1.48, "electronic_permittivity": 2.19, "refractive_index_at_589_nm": 1.49, "birefringence_at_long_wavelengths": 0.001, "birefringence_at_589_nm": 0.001, "abbe_number": 73, "onset_of_direct_absorption_at_1_per_μm_eV": 6.88, "onset_above_band_gap_eV": 1.46, "onset_of_direct_absorption_at_10_per_μm_eV": 7.2, "direct_absorption_at_589_nm_per_μm": 0, "efficiency_of_an_ideal_solar_cell_0.5_μm_thick_by_direct_absorption_percent": 0.0}, "measured": ["Measured: refractive index 1.46 (at 589 nm)."], "structure": {"cell": {"a": 6.178, "b": 8.636, "c": 6.064}, "sites": [["K", "4c", 0.0438, 0.25, 0.4895], ["Cd", "4a", 0, 0, 0], ["F", "4c", 0.4753, 0.25, 0.5794], ["F", "8d", 0.2081, 0.5418, 0.7064]], "relaxed_in": "r²SCAN", "starting_structure": "a measured one from the Crystallography Open Database"}, "ground_state": {"method": "r²SCAN", "program": "dft", "energy_above_hull_meV_per_atom": 0, "magnetic_order": "none"}, "notes_on_the_results": {"notes": ["Every transition is moved up by 1.31 eV, which makes the least direct gap 5.42 eV, as in HSE06. That is also its band gap.", "The transition across r²SCAN's least direct gap, at Γ, is forbidden or nearly so: its Kane energy 2|p|²/m is under 0.01 eV. The first transition at that point whose mean Kane energy is 1 eV or more lies 1.47 eV higher.", "Direct absorption that is under 1 per μm, but can still matter in a thick piece, begins at the least direct gap of 5.42 eV.", "The polarisations' onsets lie close together: their spread, from where one reaches 1 per μm to where all do, is 0.01 eV.", "Up to 12 eV, the mean ε₂, smoothed, has peaks of 1.4 at 8.8 eV and 1.1 at 10.7 eV."]}, "run_times": {"this_property": ["HSE06 single point with band energies (20 atoms, 3×3×3 k-mesh, bands at 3 k-points): 86 s on 16 vCPUs (Intel Xeon).", "r²SCAN single point with independent-particle optics, 2 runs (20 atoms, 72 k-points): 38 s (1 k-point for the optics, 37 empty bands) and 17 min (67 empty bands) on 4 vCPUs (AMD EPYC).", "Together these used 94 vCPU-minutes."]}}